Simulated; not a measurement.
{"formula": "CeAgSi2", "space_group": "Cmcm", "property": "magnetic ordering temperature, exchange couplings and magnons", "method": {"name": "r²SCAN linear response, with a classical Monte Carlo", "program": "The DFT code and UppASD 6.0.2"}, "notes": ["The spins are turned slightly, with all the electrons free to relax, and the energy is mapped on E = −Σ J e·e over pairs of unit vectors, so a positive J favours parallel spins.", "The response is on a k-mesh of 288 points, with 172 empty bands and a smearing of 0.1 eV.", "The Curie–Weiss temperature is much rougher than an ordering temperature, and can have the wrong sign where couplings compete.", "The remaining notes are on the crystal's structure and ground state.", "r²SCAN leaves the 4f electron of trivalent Ce at the Fermi level, which can make an insulator a metal. A partly filled 4f shell has several states in r²SCAN, and a calculation can end in one that is up to 0.1 eV per atom above the lowest.", "r²SCAN can give a metal moments that are too large, or that the real one lacks, and can choose the wrong order."], "caution": "Some of these results are doubtful; see the notes after them.", "values": {"neel_temperature_K": null}, "structure": {"cell": {"a": 4.239, "b": 17.54, "c": 4.244}, "sites": [["Ce", "4c", 0, 0.0976, 0.25], ["Ag", "4c", 0, 0.7518, 0.25], ["Si", "4c", 0, 0.3357, 0.25], ["Si", "4c", 0, 0.4676, 0.25]], "relaxed_in": "r²SCAN", "starting_structure": "a calculated one from the Materials Project"}, "ground_state": {"method": "r²SCAN", "program": "dft", "energy_above_hull_meV_per_atom": 0, "magnetic_order": "antiferromagnetic"}, "notes_on_the_results": {"notes": ["Because of the f moments of Ce, none of the figures below is given as a value.", "In this calculation it is a metal. Its spins are Ce 0.94 μB, with what they induce around them. Spin–orbit coupling is left out, and the functional describes the f moments of Ce badly, so what follows may be far from the truth.", "The chief couplings in meV, each with the first atom's number of such neighbours and how their spins lie: Ce–Ce −0.51 (2 at 4.03 Å, opposed), +1.52 (2 at 4.24 Å, parallel), +0.19 (2 at 4.24 Å, opposed), +0.19 (4 at 6.00 Å, opposed), +0.40 (2 at 8.48 Å, parallel), −0.14 (2 at 8.48 Å, parallel), +0.30 (4 at 8.58 Å, half opposed), −0.12 (4 at 8.58 Å, half opposed), −0.34 (4 at 9.02 Å, half opposed). They are chosen by strength, number and nearness, and the strongest left out is Ce–Ce +0.19 (4 at 9.48 Å, opposed), −0.02 (4 at 9.48 Å, parallel).", "All of one atom's couplings add up to: Ce +3.64 meV. In such a sum each counts as positive where it favours this order. The model fades them out between 7 and 14 Å, and each sum is of the faded ones, though the chief couplings are given whole. In the model, parallel spins lie 0.72 meV per spin below this order, with the structure held.", "Cooled in UppASD, the model ends in another collinear order, 1.8 meV per spin below this order. That gain is 49.5% of the cooled state's energy. In that state the Ce–Ce pairs at 6.00 Å that are opposed in this order have a mean cosine of +1.00, and the Ce–Ce pairs at 8.58 Å that are opposed in this order have a mean cosine of +1.00.", "In a classical Monte Carlo (UppASD) the cooled state orders at 22 K, against 28 K in mean field. That state isn't the collinear order that was calculated. Couplings from small turns may not hold so far from the calculated order, so they suggest only that turning some spins would lower it. Moments this small change their size as they turn, which the model leaves out, so the temperatures may be wrong by a factor of two or more. The Curie–Weiss temperature is +20 K."]}, "run_times": {"this_property": ["r²SCAN single point (16 atoms, 48 k-points, spin-polarised, light settings): 90 s on 4 vCPUs (AMD EPYC).", "r²SCAN single point with exchange couplings (16 atoms, 288 k-points, spin-polarised): 41 min on 16 vCPUs (AMD EPYC).", "UppASD, classical Heisenberg Monte Carlo temperature scan with the model's ground state (4 spins and 308 couplings per cell, supercells of some thousands of spins): 27 s on 16 vCPUs (Intel Xeon).", "Together these used 11 vCPU-hours."]}}